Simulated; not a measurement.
{"formula": "NbCo4Ir", "space_group": "F-43m", "property": "magnetic moments under pressure", "method": {"name": "r²SCAN, from cells of slightly less and more volume with the shape and atoms relaxed, at 0 K", "program": "dft", "known_error": "In our tests of r²SCAN on three strongly magnetic metals, the net moment's fall with pressure was within 12% of the measured one in two of them, but three times too small in YFe₂, and in 29 crystals whose d ln m/d ln V was 1 or more, another meta-GGA found no magnetic order in half, and typically differed by a factor of two in the rest."}, "notes": ["The values leave out spin–orbit coupling.", "The remaining notes are on the crystal's structure and ground state.", "r²SCAN puts the magnetic metals Cr, Fe and Co too low in energy beside many of their compounds, so one that has been made can seem unstable, most of all where that element is among its competing phases.", "r²SCAN can give a metal moments that are too large, or that the real one lacks, and can choose the wrong order."], "structure": {"cell": {"a": 6.674}, "sites": [["Nb", "4a", 0, 0, 0], ["Co", "16e", 0.6246, 0.6246, 0.6246], ["Ir", "4c", 0.25, 0.25, 0.25]], "relaxed_in": "r²SCAN", "starting_structure": "a calculated one from the Alexandria database"}, "values": {"log_moment_slope_with_log_volume": 0.79, "hydrostatic_bulk_modulus_GPa": 242}, "ground_state": {"method": "r²SCAN", "program": "dft", "energy_above_hull_meV_per_atom": 16, "magnetic_order": "ferromagnetic"}, "notes_on_the_results": {"notes": ["With 2% less and more volume (steps of 0.02 in ln V), and the shape and atoms relaxed, in the same magnetic order, the pressure changes by +5.04 and −4.65 GPa, which is a bulk modulus of 242 GPa.", "The integral of the spin density's size, which is 1.56 μB per atom, changes by −1.67% when squeezed and by +1.49% when stretched, so d ln m/d ln V is 0.79. The net moment changes by −0.113 and +0.083 μB per formula unit."]}, "run_times": {"this_property": ["r²SCAN relaxation in a fixed cell, 3 runs (6 atoms, 11×11×11 k-mesh, spin-polarised): from 13 s (3 steps) to 16 s (2 steps) on 16 vCPUs (Intel Xeon), summing to 43 s."]}}